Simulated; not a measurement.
{"formula": "Sc4CoPd2Ag", "space_group": "R-3m", "property": "relaxed structure and formation energy", "method": {"name": "r²SCAN", "program": "dft", "known_error": "On magnetic metals in our tests, it missed measured formation enthalpies by 0.08 eV per atom and volumes by 2% on average. Its competing phases and elements may have used any of our builds. Put on one zero, their energies agreed within 0.13 meV per atom in nine of ten, but about one magnetic run in fifty ended in another state."}, "notes": ["A learned potential took the relaxation's first steps, and DFT finished it. No distortion of lower symmetry was looked for, except any that an order of spins or orbitals brings, so the crystal may be unstable against one.", "The hull is built from a list of measured and predicted phases of these elements, in the same method. Most of those were relaxed by a learned potential and then loosely by DFT, which in a few left the potential's cell as it was.", "In our tests the cohesive energies of 22 transition metals missed by 0.4 eV per atom on average, and a compound carries its elements' errors in proportion.", "The states at the Fermi level are averaged over about 0.1 eV.", "A label such as Sc1 counts that element's sites, in the structure's order.", "Our list of phases has no other structure of this formula, so none was compared.", "r²SCAN puts the magnetic metals Cr, Fe and Co too low in energy beside many of their compounds, so one that has been made can seem unstable, most of all where that element is among its competing phases. In our tests, the formation energies of CoSb, Co₂P, Zr₂Co, HfCo₂, FeGe, FeSi and Cr₃Si lay about 0.1 to 0.2 eV per atom above measured ones, but those of Pt's alloys with Cr or Fe (CrPt₃, FePt, FePt₃ and Fe₃Pt) lay about as far below.", "r²SCAN can give a metal moments that are too large, or that the real one lacks, and can choose the wrong order."], "structure": {"cell": {"a": 4.655, "c": 22.853}, "sites": [["Sc", "6c", 0, 0, 0.1195], ["Sc", "6c", 0, 0, 0.3705], ["Co", "3a", 0, 0, 0], ["Pd", "6c", 0, 0, 0.2498], ["Ag", "3b", 0, 0, 0.5]], "relaxed_in": "r²SCAN", "before_relaxation": {"source": "a calculated one from the Alexandria database", "space_group": "R-3m", "cell": {"a": 4.663, "c": 22.867}, "sites": [["Sc", "6c", 0, 0, 0.1179], ["Sc", "6c", 0, 0, 0.3697], ["Co", "3a", 0, 0, 0], ["Pd", "6c", 0, 0, 0.2499], ["Ag", "3b", 0, 0, 0.5]]}}, "values": {"formation_energy_eV_per_atom": -0.578, "energy_above_hull_meV_per_atom": 34, "cohesive_energy_eV_per_atom": 4.57, "band_gap_eV": 0.0, "states_at_fermi_level_per_eV_per_atom": 0.54, "unenhanced_sommerfeld_coefficient_mJ_per_K2_per_mol_of_atoms": 1.28, "density_g_per_cm3": 6.5, "volume_Å3_per_atom": 17.87, "magnetic_order": "antiferromagnetic", "kind_of_order_is_decided_in_this_method": true, "net_moment_μB_per_formula_unit": 0.0, "dimensions_of_bonding": 3, "is_polar": false, "nearest_neighbours_Å": {"Sc–Co": 2.73, "Sc–Pd": 2.76, "Sc–Ag": 2.9}, "neighbours": {"Sc1": "1 Co at 2.73 Å, 4 Pd (3 at 2.81 and 1 at 2.98 Å), 3 Ag at 2.90 Å and 6 Sc (3 at 3.28 and 3 at 3.45 Å)", "Sc2": "4 Pd (1 at 2.76 and 3 at 2.89 Å), 3 Co at 2.82 Å, 1 Ag at 2.96 Å and 6 Sc (3 at 3.18 and 3 at 3.28 Å)", "Co": "8 Sc (2 at 2.73 and 6 at 2.82 Å) and 6 Pd at 3.30 Å", "Pd": "8 Sc at 2.76 to 2.98 Å, 3 Ag at 3.29 Å and 3 Co at 3.30 Å", "Ag": "8 Sc (6 at 2.90 and 2 at 2.96 Å) and 6 Pd at 3.29 Å"}, "lowest_mixture_of_other_formulas": [{"formula": "Sc3Pd2Ag", "space_group": "P4/mmm", "share_of_atoms": 0.5, "formation_energy_eV_per_atom": -0.695, "structure_is_by_analogy": true}, {"formula": "Sc2CoPd", "space_group": "P4/mmm", "share_of_atoms": 0.333, "formation_energy_eV_per_atom": -0.637, "structure_is_from": "Alexandria"}, {"formula": "Sc2CoAg", "space_group": "P4/mmm", "share_of_atoms": 0.167, "formation_energy_eV_per_atom": -0.314, "structure_is_from": "Alexandria"}], "energy_above_that_mixture_meV_per_atom": 34}, "notes_on_the_results": {"notes": ["The formation energy is relative to hcp Sc (ferromagnetic in r²SCAN, unlike the real metal; the moments lower that metal by about 40 meV per Sc atom), ferromagnetic fcc Co (lower in r²SCAN than its usual form), fcc Pd (ferromagnetic in r²SCAN, unlike the real metal; the moments lower that metal by about 10 meV per Pd atom) and fcc Ag."]}, "run_times": {"relaxation_and_ground_state": ["The learned potential PET-OMat, first guess at the structure, which DFT may not use (8 atoms): 8 s on 4 vCPUs (AMD EPYC).", "r²SCAN single point, 4 runs: from 10 s (8 atoms, 64 k-points, spin-polarised) to 27 s (16 atoms, 128 k-points, spin-polarised, light settings) on 4 vCPUs (AMD EPYC), summing to 64 s.", "r²SCAN single point, 4 runs (spin-polarised): from 14 s (8 atoms, 784 k-points) to 24 s (16 atoms, 392 k-points) on 16 vCPUs (AMD EPYC), summing to 70 s.", "r²SCAN relaxation (8 atoms, 256 k-points, spin-polarised, 5 steps): 14 s on 16 vCPUs (AMD EPYC).", "r²SCAN single point with band energies (16 atoms, 392 k-points, bands at 88 k-points, spin-polarised): 47 s on 16 vCPUs (AMD EPYC).", "Together these used 40 vCPU-minutes."]}}